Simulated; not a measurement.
{"material": "amorphous SiO₂/largely crystalline HfO₂ with an oxide layer of 75% Li and 25% Sc", "family": "dipole layers between amorphous silica and largely crystalline hafnia", "design": {"dopant": "Li", "codopant": "Sc", "share": 25}, "added_cations_1e14_per_cm2": {"Li": 5.44, "Sc": 1.81}, "method": "Learned potentials made this structure. NEP89 quenched the two films, and PET-MAD relaxed them, and then, with every mass set to 25 u, melted the middle of the stack at 5000 K, held it at 3200 K for 4.5 ps, cooled it to 1400 K in 9 ps and then to 100 K, and relaxed it. r²SCAN at 500 eV (PAW, Γ point, dipole correction) then relaxed it for up to 12 steps, towards 0.12 eV/Å. Atoms tagged 0 stayed where the potentials put them, and those tagged 2 moved as one body. The undoped stacks' and crystalline oxides' values were calculated beforehand in the DFT code, with the same PAW files. A threshold shift is the vacuum step of a blank, which is the same stack with a layer of HfO₂, less this stack's.", "check_against_measurements": "This method missed its check: for six elements, differences between mean shifts were 0.32 V off, where 0.25 was allowed and predicting no change gives 0.44. That supports a large change's direction, and not its size. The other quantities are unchecked. No measured shift was compared for Li. Measured with Sc alone, in other stacks: −0.05 V for a whole film of its oxide, with fixed charge taken out (Adachi et al., ECS Transactions 11(4), 157, 2007).", "limits": "There is no silicon channel, gate metal or fixed charge, and the layer was put at the interface by hand. The potentials have no explicit long-range electrostatics. PET-MAD's energies favour large dipoles more than r²SCAN's do, so it probably exaggerates differences between layers. The slab's free faces can set its gap. The melt's height is fixed by an assumed volume for each oxide, which the added thickness mostly repeats.", "note": "This is one small glass. Its step scatters from glass to glass by 0.6 to 1.2 V, depending on the layer, so only the mean of many is a prediction. A state's shares are as the DFT code divides it among the atoms, and another division would give other shares.", "zero_of_the_shifts": "The blank only adds HfO₂ to HfO₂, which should shift nothing, yet its vacuum step lies 0.26 ± 0.05 V from that of the stack with no layer, for an unknown cause. So the zero of these shifts is unsure by about that much, and those from the blank were mostly more negative than the measured ones.", "threshold_shift_of_all_cells_V": {"mean": -0.676, "standard_error": 0.066, "cells": 127, "mean_from_the_stack_with_no_layer": -0.414}, "r2SCAN": {"vacuum_step_hafnia_less_silica_eV": -1.128, "slab_gap_eV": 3.961, "highest_filled_state_shares": {"O": 0.91, "Si": 0.01, "Hf": 0.01, "Li": 0.03, "Sc": 0.04}, "lowest_empty_state_shares": {"O": 0.4, "Si": 0.0, "Hf": 0.6, "Li": 0.0, "Sc": 0.0}, "threshold_shift_V": -0.567, "largest_force_left_eV_per_angstrom": 0.059, "dopants": {"Li": {"effective_coordination_number": 2.89, "oxygen_bond_angstrom": 1.932, "share_of_its_oxygens_on_Si": 0.69, "share_of_its_oxygens_on_Hf": 0.44}, "Sc": {"effective_coordination_number": 3.92, "oxygen_bond_angstrom": 2.049, "share_of_its_oxygens_on_Si": 0.56, "share_of_its_oxygens_on_Hf": 0.56}}, "Si_O_Si_bridges": 41, "oxygens_on_one_Si": 14, "O_O_bonds": 0}, "structure_from_the_learned_potentials": {"cell_angstrom": [10.5, 10.5, 28.0], "elements": "O O O O O Si Si O O O O O O O Si O O Si O O O Si Si Si Si O O Si O O O Si O Si O O O O O O O Si O O O Si O Si O O Si Si O O Si O Si O O Si Si O O O Si O Si O O Si O Si O O O O Hf Hf O Hf Hf O O O O O O O O Hf O O Hf Hf O Hf O Hf Hf O O O Hf O Hf Hf O Hf O Hf O O O O Hf O Hf Hf O Hf O Hf O Hf O O O O O O O O O O O O O O O Hf Hf Hf O O Li Li Li O Sc O O O Li O Sc O Li Li", "tags": "00010000110000011110000101110100111110010010011010111110110100111001111021121221221111122221212221111121122211212212122211121112221211222121211211111111111111", "positions_angstrom": [[8.595, 2.858, 5.339], [7.49, 2.323, 7.649], [4.572, 2.184, 7.933], [4.072, 6.839, 12.037], [8.938, 7.068, 8.59], [7.246, 3.088, 6.24], [4.482, 1.883, 6.344], [7.182, 4.684, 6.522], [7.859, 5.846, 10.839], [2.497, 1.104, 9.28], [0.291, 10.341, 8.003], [3.583, 8.041, 5.887], [9.866, 8.601, 6.297], [5.073, 6.066, 6.451], [10.054, 2.414, 5.941], [9.95, 4.776, 11.688], [1.856, 5.432, 12.231], [4.061, 1.621, 9.409], [4.29, 2.388, 10.798], [5.875, 2.416, 5.66], [7.478, 7.368, 6.488], [3.532, 6.531, 6.491], [8.811, 2.454, 8.571], [4.282, 7.855, 13.332], [6.568, 6.095, 7.025], [8.722, 3.695, 9.592], [2.105, 9.174, 10.534], [3.702, 2.453, 12.382], [2.935, 6.519, 8.011], [3.418, 5.044, 10.128], [10.207, 0.818, 5.603], [3.209, 9.513, 6.474], [3.959, 4.097, 12.588], [0.642, 8.975, 11.292], [0.483, 9.876, 12.583], [2.213, 1.846, 12.534], [8.95, 1.121, 9.484], [2.65, 5.409, 5.677], [6.499, 6.269, 8.646], [4.636, 1.732, 13.506], [4.184, 0.282, 6.099], [2.167, 3.931, 6.218], [0.985, 5.716, 9.718], [8.343, 9.506, 8.116], [10.048, 2.59, 7.551], [7.633, 6.906, 9.627], [9.47, 1.501, 14.284], [9.527, 10.202, 9.013], [7.139, 8.206, 10.38], [0.786, 3.398, 5.515], [3.414, 5.365, 11.734], [3.343, 6.736, 16.068], [9.97, 9.332, 10.25], [4.555, 0.025, 9.767], [0.575, 5.843, 11.296], [2.064, 4.099, 7.852], [2.95, 10.036, 9.48], [3.695, 6.847, 14.5], [1.741, 9.798, 5.879], [8.463, 4.318, 11.101], [8.673, 8.107, 7.321], [3.147, 9.31, 8.077], [0.329, 7.412, 11.651], [3.665, 9.313, 13.602], [6.876, 9.087, 14.226], [3.262, 2.797, 5.813], [2.335, 5.307, 8.923], [7.261, 0.153, 13.869], [8.102, 0.513, 16.464], [8.041, 1.177, 14.924], [5.926, 8.14, 13.24], [0.245, 10.005, 6.413], [4.041, 2.722, 22.595], [5.135, 2.72, 18.946], [2.645, 6.2, 18.883], [1.6, 2.722, 22.655], [9.23, 0.979, 18.533], [2.749, 4.471, 22.23], [9.249, 7.971, 20.641], [1.228, 9.678, 17.138], [0.161, 6.22, 21.131], [9.29, 9.726, 22.591], [10.338, 6.27, 18.949], [2.997, 0.438, 16.54], [2.783, 5.276, 16.476], [5.16, 9.66, 18.815], [0.957, 9.892, 15.101], [9.289, 2.725, 22.593], [6.848, 2.723, 22.648], [2.748, 0.971, 22.228], [6.529, 0.974, 20.83], [7.105, 2.488, 15.171], [7.995, 4.473, 22.222], [3.776, 4.56, 18.489], [1.6, 9.719, 22.654], [0.162, 2.723, 21.125], [9.252, 0.979, 20.637], [0.837, 0.982, 13.863], [3.885, 0.96, 18.37], [7.393, 7.956, 17.151], [2.726, 2.79, 18.148], [5.812, 9.409, 15.45], [2.748, 7.97, 22.231], [7.965, 9.855, 18.793], [1.108, 2.798, 16.954], [5.411, 6.223, 21.121], [6.525, 4.474, 20.831], [7.996, 7.972, 22.223], [4.693, 7.242, 16.889], [6.48, 2.918, 17.097], [4.001, 0.974, 20.643], [10.466, 4.406, 16.948], [6.849, 6.224, 22.646], [4.042, 9.726, 22.6], [9.072, 7.965, 18.535], [4.0, 7.977, 20.644], [3.613, 7.902, 18.63], [7.998, 0.974, 22.22], [1.277, 0.972, 20.839], [0.164, 9.721, 21.124], [0.13, 6.326, 14.673], [9.162, 4.538, 18.512], [5.433, 1.09, 16.966], [5.411, 2.723, 21.122], [5.25, 4.503, 17.049], [1.472, 2.503, 15.077], [10.415, 2.764, 18.999], [1.275, 4.474, 20.844], [1.602, 6.22, 22.661], [4.044, 6.223, 22.597], [10.462, 9.685, 18.965], [6.85, 9.724, 22.649], [5.186, 6.203, 19.058], [7.785, 4.712, 16.862], [9.246, 4.479, 20.638], [3.998, 4.477, 20.641], [9.29, 6.222, 22.602], [7.952, 2.62, 18.398], [1.277, 7.967, 20.842], [6.587, 9.812, 17.352], [5.41, 9.724, 21.125], [6.496, 6.175, 17.498], [7.884, 6.205, 18.92], [6.527, 7.974, 20.832], [6.28, 9.646, 9.804], [1.495, 5.174, 14.211], [6.452, 2.763, 13.26], [8.221, 8.255, 14.34], [4.243, 0.267, 14.89], [0.224, 1.013, 17.154], [2.361, 7.882, 16.752], [7.595, 3.48, 12.078], [9.452, 5.09, 15.453], [2.63, 9.709, 18.702], [10.188, 8.129, 14.761], [10.164, 8.288, 16.845], [1.138, 6.12, 17.515], [7.249, 7.338, 12.063]]}, "structure_after_r2SCAN": {"cell_angstrom": [10.5, 10.5, 28.0], "elements": "O O O O O Si Si O O O O O O O Si O O Si O O O Si Si Si Si O O Si O O O Si O Si O O O O O O O Si O O O Si O Si O O Si Si O O Si O Si O O Si Si O O O Si O Si O O Si O Si O O O O Hf Hf O Hf Hf O O O O O O O O Hf O O Hf Hf O Hf O Hf Hf O O O Hf O Hf Hf O Hf O Hf O O O O Hf O Hf Hf O Hf O Hf O Hf O O O O O O O O O O O O O O O Hf Hf Hf O O Li Li Li O Sc O O O Li O Sc O Li Li", "tags": "00010000110000011110000101110100111110010010011010111110110100111001111021121221221111122221212221111121122211212212122211121112221211222121211211111111111111", "positions_angstrom": [[8.595, 2.858, 5.339], [7.49, 2.323, 7.649], [4.572, 2.184, 7.933], [4.391, 6.827, 11.801], [8.938, 7.068, 8.59], [7.246, 3.088, 6.24], [4.482, 1.883, 6.344], [7.182, 4.684, 6.522], [8.028, 5.844, 10.813], [2.575, 1.11, 9.341], [0.291, 10.341, 8.003], [3.583, 8.041, 5.887], [9.866, 8.601, 6.297], [5.073, 6.066, 6.451], [10.054, 2.414, 5.941], [10.107, 4.742, 11.715], [2.087, 5.534, 12.16], [4.156, 1.594, 9.397], [4.606, 2.417, 10.683], [5.875, 2.416, 5.66], [7.478, 7.368, 6.488], [3.532, 6.531, 6.491], [8.811, 2.454, 8.571], [4.772, 7.822, 13.076], [6.568, 6.095, 7.025], [8.818, 3.708, 9.57], [2.156, 9.121, 10.498], [4.042, 2.471, 12.25], [2.935, 6.519, 8.011], [3.489, 4.985, 10.034], [10.207, 0.818, 5.603], [3.209, 9.513, 6.474], [4.152, 4.121, 12.482], [0.703, 8.934, 11.254], [0.675, 9.727, 12.623], [2.601, 1.745, 12.297], [8.937, 1.117, 9.477], [2.65, 5.409, 5.677], [6.499, 6.269, 8.646], [5.014, 1.795, 13.362], [4.184, 0.282, 6.099], [2.167, 3.931, 6.218], [1.022, 5.727, 9.736], [8.343, 9.506, 8.116], [10.048, 2.59, 7.551], [7.653, 6.884, 9.624], [9.968, 1.514, 13.951], [9.527, 10.202, 9.013], [7.25, 8.196, 10.397], [0.786, 3.398, 5.515], [3.623, 5.387, 11.605], [4.011, 6.68, 15.835], [10.01, 9.386, 10.281], [4.614, -0.014, 9.755], [0.711, 5.832, 11.332], [2.064, 4.099, 7.852], [3.005, 10.029, 9.486], [4.215, 6.82, 14.253], [1.741, 9.798, 5.879], [8.618, 4.32, 11.084], [8.673, 8.107, 7.321], [3.147, 9.31, 8.077], [0.342, 7.386, 11.629], [4.237, 9.313, 13.344], [7.39, 9.018, 13.962], [3.262, 2.797, 5.813], [2.335, 5.307, 8.923], [7.729, 0.094, 13.574], [8.742, 0.466, 16.096], [8.55, 1.142, 14.581], [6.418, 8.025, 13.047], [0.245, 10.005, 6.413], [4.859, 2.699, 22.307], [5.939, 2.704, 18.671], [3.435, 6.166, 18.635], [2.417, 2.698, 22.368], [9.987, 0.951, 18.271], [3.566, 4.447, 21.942], [10.066, 7.947, 20.354], [1.954, 9.641, 16.894], [0.978, 6.197, 20.844], [10.107, 9.702, 22.304], [11.113, 6.255, 18.661], [3.684, 0.434, 16.311], [3.459, 5.211, 16.219], [5.928, 9.612, 18.554], [1.673, 9.884, 14.884], [10.106, 2.702, 22.306], [7.665, 2.7, 22.361], [3.565, 0.947, 21.941], [7.346, 0.95, 20.543], [7.606, 2.428, 14.896], [8.812, 4.449, 21.935], [4.547, 4.534, 18.224], [2.417, 9.696, 22.366], [0.98, 2.699, 20.838], [10.069, 0.956, 20.35], [1.342, 0.96, 13.699], [4.63, 0.922, 18.121], [8.113, 7.928, 16.87], [3.509, 2.758, 17.896], [6.403, 9.336, 15.238], [3.566, 7.946, 21.944], [8.729, 9.841, 18.49], [1.851, 2.78, 16.737], [6.228, 6.2, 20.834], [7.342, 4.45, 20.544], [8.813, 7.948, 21.936], [5.397, 7.15, 16.591], [7.206, 2.878, 16.86], [4.818, 0.95, 20.356], [11.214, 4.393, 16.668], [7.666, 6.2, 22.359], [4.859, 9.702, 22.313], [9.812, 7.941, 18.249], [4.817, 7.953, 20.357], [4.382, 7.879, 18.366], [8.815, 0.95, 21.933], [2.094, 0.948, 20.552], [0.981, 9.697, 20.837], [0.728, 6.394, 14.489], [9.927, 4.517, 18.226], [6.139, 1.045, 16.724], [6.228, 2.699, 20.835], [5.983, 4.466, 16.759], [2.058, 2.478, 14.838], [11.21, 2.752, 18.713], [2.092, 4.45, 20.556], [2.419, 6.197, 22.374], [4.862, 6.2, 22.31], [11.239, 9.658, 18.702], [7.667, 9.7, 22.362], [5.983, 6.184, 18.771], [8.526, 4.65, 16.577], [10.064, 4.455, 20.351], [4.815, 4.453, 20.354], [10.107, 6.199, 22.315], [8.737, 2.576, 18.106], [2.094, 7.944, 20.555], [7.322, 9.782, 17.068], [6.228, 9.7, 20.838], [7.246, 6.138, 17.189], [8.652, 6.166, 18.606], [7.344, 7.95, 20.545], [6.326, 9.635, 9.941], [2.103, 5.18, 14.199], [6.677, 2.868, 13.278], [8.753, 8.2, 13.99], [4.855, 0.234, 14.667], [0.941, 0.99, 16.885], [3.059, 7.829, 16.55], [7.755, 3.484, 12.054], [10.106, 5.098, 15.232], [3.397, 9.682, 18.452], [10.78, 8.196, 14.449], [10.839, 8.329, 16.565], [1.872, 6.093, 17.253], [7.94, 7.365, 12.048]]}, "run_times": ["melt and quench of 2 cells with the learned potential PET-MAD, 64 runs (158 atoms): 2,094 to 6,253 s each on 4 vCPUs (AMD EPYC, Intel Xeon).", "r²SCAN relaxation, 127 runs (158 atoms): 86 to 1,004 s each on 16 vCPUs (AMD EPYC, Intel Xeon).", "HSE06 single point, 4 runs (158 atoms): 359 to 595 s each on 16 vCPUs (AMD EPYC, Intel Xeon)."]}